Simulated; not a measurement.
{"formula": "Na2AgHgF8", "space_group": "P-1", "property": "Bader charges", "method": {"name": "r²SCAN, with Bader's analysis of the density", "program": "our DFT code", "known_error": "In our tests on over 100 crystals, our DFT code's and VASP's mean charges of an element differed by 0.01 e in the median, and by about 0.3 e at most, in perchlorates, where our DFT code's match a calculation with all the electrons."}, "notes": ["A Bader charge is not an oxidation state: in a salt it's usually smaller, and in an alloy it also counts how the atoms share the space.", "Our own script averages the atoms' charges, and gives any maximum of the density on a bond between two like atoms of a non-metal or metalloid to those atoms.", "The values leave out spin–orbit coupling.", "The remaining notes are on the crystal's structure and ground state.", "r²SCAN can choose the wrong magnetic order, or give one to a crystal that really has none."], "caution": "The crystal's structure or ground state is in some doubt; see the notes after the results.", "values": {"mean_charges_e": {"Na": 0.92, "Ag": 1.54, "Hg": 1.61, "F": -0.62}, "mean_basin_volumes_Å3": {"Na": 8.2, "Ag": 14.1, "Hg": 16.2, "F": 14.6}}, "structure": {"cell": {"a": 3.948, "b": 5.366, "c": 7.906, "alpha": 82.2, "beta": 88.35, "gamma": 82.29}, "sites": [["Na", "2i", 0.4972, 0.4966, 0.7517], ["Ag", "1a", 0, 0, 0], ["Hg", "1b", 0, 0, 0.5], ["F", "2i", 0.0552, 0.2587, 0.2869], ["F", "2i", 0.0687, 0.2173, 0.79], ["F", "2i", 0.4067, 0.7653, 0.971], ["F", "2i", 0.4419, 0.7597, 0.4667]], "relaxed_in": "r²SCAN", "starting_structure": "a calculated one from the Alexandria database"}, "ground_state": {"method": "r²SCAN", "program": "our DFT code", "energy_above_hull_meV_per_atom": 17, "magnetic_order": "ferromagnetic", "kind_of_order_is_decided_in_this_method": false}, "notes_on_the_results": {"notes": ["The remaining notes are on the crystal's structure and ground state.", "The magnetic order is undecided, since the lowest states are too close to rank with confidence.", "At its size, the gap in r²SCAN is typically 20 to 40% too narrow, by our tests, and can be under half the real one."]}, "run_times": {"this_property": ["Our DFT code, r²SCAN single point with Bader charges (12 atoms, 240 k-points, spin-polarised): 49 s on 16 vCPUs (Intel Xeon)."]}}